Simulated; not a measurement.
{"property": "binding of a point defect to a dislocation", "host": "SiC", "host_structure": "zinc-blende", "dislocation": "Lomer edge dislocation", "burgers_vector": "1/2⟨110⟩, 3.08 Å long", "line": "⟨110⟩", "glide_plane": "{001}", "core": "C core", "form": "5/7 ring (rings as seen along the line)", "defect": "Ta in place of Si", "series": ["Substitutes for Si, and its vacancy, at the Lomer edge dislocation (C core) in 3C-SiC, by defect", "Ta in place of Si at the dislocations of 3C-SiC, by dislocation"], "definition": "The defect's energy in the perfect crystal less that at its best place found at the core, each over the same cell without it, so that a positive value means attraction. The defect is defined by the atoms added and removed, and may take any shape. The main value has the Fermi level at the middle of each method's own gap, and on each side the charge that HSE06 makes stable there, among those found. The cores' own bands keep their filling.", "cell": "A periodic cell of 560 atoms, 12.3 Å long along the line, has two straight dislocations of opposite sign. Each lies 15 Å from the nearest other, and the cell was strained to cancel its mean stress, except along the line. The two cores are chemically unlike. One dislocation takes the defect.", "method": "Plane-wave PAW DFT in our DFT code, at 0 K, with no vibrations or spin–orbit coupling. Every run has a cutoff of 330 eV (the middle of its fade, and below the program's default for many elements) and Gaussian smearing of 0.01 eV. r²SCAN relaxed the structures, at its own lattice. The values in HSE06 and a dielectric-dependent r²SCAN hybrid (15.3% exact exchange, which is 1/ε∞ in r²SCAN) are single points on those. Each supercell's energy follows our DFT code's search for lower electronic states, magnetic ones included. The reference is a perfect supercell of 576 atoms with the same length along the line. Forces are under 0.02 eV/Å, at the k-point (¼, ¼, ¼). Charged cells have Kumagai and Oba's correction, with r²SCAN's static permittivity (a mean of 9.8), and the two cells are aligned by the potential at the atoms farthest from the cores. A charge counts only where our own test finds its carriers bound to the defect, and not spread through the cell or along a core. A carrier that only a hybrid's own relaxation would trap is missed.", "search": "At the core the learned potential PET-MAD made 55 relaxations, from unlike sites and from random leaps. At each charge of the main search another learned potential relaxed 32 starts. DFT relaxed 10 structures: the lowest of those and some sites picked for their strain or bonding, and at other charges its own lowest and some with a bond opened. The perfect crystal was searched likewise, with 3 in DFT.", "known_errors": "This kind of calculation missed its small check against measurements. In Si, r²SCAN binds neutral O 44% and neutral B 90% more strongly than measured, and neutral Au 53% more weakly, though measurements average over sites. A weaker check of sites, mostly against images of nitride alloys, passed with 9 of 10: in eight cases in GaN, AlN and diamond (four from one experiment) r²SCAN puts the solute on the observed side of the core, as its size alone would, and in GaN it picks the dislocation that gathers more Al, but not the one that gathers more Mg. Binding energies in other hosts, and the charge levels, are unchecked. In 15 repeats, a cell with 1.8 times the atoms changed r²SCAN's binding by 0.025 eV (3%) on average, and by up to 0.08 eV (20%) for a charged dopant in GaAs. In 5, a longer line changed it by 0.016 eV (1%) on average. In 29 random cases, two searches from different seeds, one twice as wide and neither with exchanges of atoms, gave main values within 0.05 eV in 25. For a vacancy and an interstitial in SiC they differed by 0.6 and 0.7 eV (19 and 66%). In 6 cases the energy at some charge differed by over 0.1 eV, so the other charges and the levels are less sure. On 67 bindings in 14 semiconductors, r²SCAN in VASP differed by 0.024 eV (2%) on average, and at most by 0.18 eV (43%), for Cu in InP. That leaves out five in which VASP ended in another spin state, and those in which it gave no value. In 58 tests of r²SCAN, PBEsol and RPBE on small cells, these settings gave forces within 0.5% of those at 600 eV with the default cores.", "doubts": ["Some of these results are doubtful; see the notes after them."], "charge": {"at_the_core": 1, "in_the_perfect_crystal": 1}, "binding_energy_eV": {"r²SCAN": 1.33, "HSE06": 1.36, "dielectric-dependent r²SCAN hybrid": 1.36}, "agreement": "All find attraction. They span 0.03 eV, or 2% of their mean size.", "by_charge": {"+1": {"r²SCAN at the core": "4 C at 2.04–2.14 Å, 0.0 μB", "r²SCAN in the perfect crystal": "4 C at 2.02 Å, 0.0 μB", "binding_eV": {"r²SCAN": 1.33, "HSE06": 1.36}}, "0": {"r²SCAN at the core": "4 C at 2.08–2.19 Å, 1.0 μB", "r²SCAN in the perfect crystal": "leaves electrons in a band"}, "−1": {"r²SCAN at the core": "leaves electrons in a band", "r²SCAN in the perfect crystal": "leaves electrons in a band"}}, "charge_levels": {"about": "Transitions between the charges that count, in eV above the perfect crystal's valence edge, so with no shallow, hydrogen-like ones. HSE06 has only the charges that r²SCAN makes stable in or near its gap, at the core or in the crystal. The core's are given only within the window in which the clean core stays neutral, as judged by the clean array's bands and by opening a bond to trap two carriers.", "r²SCAN": {"crystal's_gap": 1.72, "in_the_perfect_crystal": "none found", "window": [0.34, 1.66], "at_the_core": {"+1/0": 1.54}, "binding_eV_with_the_Fermi_level_at_the_window's_ends": [1.33, 1.45]}, "HSE06": {"crystal's_gap": 2.23, "in_the_perfect_crystal": "none found", "window": [0.34, 2.18], "at_the_core": {"+1/0": 1.91}, "binding_eV_with_the_Fermi_level_at_the_window's_ends": [1.36, 1.62]}}, "structures_in_r²SCAN": {"about": "Of the main states. Atoms are given in Å from the guest, with z along the line, and at the core y normal to {001}. The crystal's nearest neighbours are 1.89 Å apart. A Löwdin charge depends on its basis, and suits only a comparison of the two places.", "clean_core": {"period_ang": 3.08, "in_6.16_ang_of_line": {"rings_of_3_4_5_or_7_atoms": {"5": 4, "7": 4}, "atoms_without_their_four_usual_neighbours": {"C bonded to 1 C and 3 Si": 4}}, "shortest_and_longest_bonds_ang": {"Si–C": [1.79, 2.07], "C–C": [1.64, 1.64]}, "least_and_greatest_bond_angle_deg": [92, 129]}, "at_the_core": {"ang_from_the_core's_middle": 3.0, "side": "away from the extra half-plane (stretched)", "clean_site's_Voronoi_volume_percent_over_the_crystal's": 19.8, "clean_site's_neighbours": {"C": 4}, "electron's_potential_energy_at_the_clean_site_over_the_far_atoms'_eV": -0.91, "nearest_atoms": "4 C at 2.04–2.14 Å", "ang_off_its_site": 0.11, "host_atoms_that_moved_over_0.3_bonds": 0, "Lowdin_charge_e": 1.33, "moment_added_to_the_cell_muB": 0.0, "charge_correction_eV": 0.11, "atoms": ["Ta 0.00 0.00 0.00", "C 0.00 -1.32 1.56", "C 0.00 -1.32 -1.56", "C -1.89 1.01 0.00", "C 1.89 1.01 0.00", "Si 0.00 -0.07 -3.10", "Si 0.00 -0.07 3.10", "Si -2.05 2.11 -1.56", "Si 2.05 2.11 -1.56", "Si -2.05 2.11 1.56", "Si 2.05 2.11 1.56", "Si 1.61 -2.48 1.54", "Si -1.61 -2.48 1.54", "Si 1.61 -2.48 -1.54", "Si -1.61 -2.48 -1.54", "Si -3.35 -0.24 0.00", "Si 3.35 -0.24 0.00"]}, "in_the_perfect_crystal": {"nearest_atoms": "4 C at 2.02 Å", "ang_off_its_site": 0.0, "host_atoms_that_moved_over_0.3_bonds": 0, "Lowdin_charge_e": 1.25, "moment_added_to_the_cell_muB": 0.0, "charge_correction_eV": 0.11, "atoms": ["Ta 0.00 0.00 0.00", "C 0.95 -0.67 -1.64", "C 0.95 -0.67 1.64", "C 0.00 2.02 0.00", "C -1.90 -0.67 0.00", "Si -0.01 0.01 -3.13", "Si -0.01 0.01 3.13", "Si -2.71 0.01 -1.57", "Si -0.91 2.55 -1.57", "Si -2.71 0.01 1.57", "Si -0.91 2.55 1.57", "Si -1.80 -2.56 0.00", "Si 1.82 2.55 0.00", "Si 0.90 -2.57 -1.56", "Si 0.90 -2.57 1.56", "Si 2.72 0.00 1.56", "Si 2.72 0.00 -1.56"]}}, "notes_on_the_results": {"doubts": ["So whatever happens over about 5 Å from a core may owe more to the cell than to a lone dislocation."]}, "run_times": ["r²SCAN relaxation of the host alone in the dipole's cell, with a search for lower electronic states, in our DFT code (560 atoms): 261 s on 16 vCPUs (AMD EPYC).", "a search of a defect's sites and shapes, with the learned potential PET-MAD, 2 runs (560 to 576 atoms): 248 to 309 s each on 16 vCPUs (AMD EPYC).", "r²SCAN relaxation of the defect in the dipole's cell, with a search for lower electronic states, in our DFT code, 10 runs (560 atoms): 28 to 84 s each on one H100.", "relaxations with a learned potential, and not DFT, 6 runs (560 to 576 atoms): 5 to 9 s each on one shared H100.", "HSE06 single point of the defect in the dipole's cell, with a search for lower electronic states, in our DFT code, 2 runs (560 atoms): 40 to 70 s each on one H100.", "HSE06 single point of the host alone in the dipole's cell, with a search for lower electronic states, in our DFT code (560 atoms): 32 s on one H100.", "r²SCAN relaxation of carriers that the clean core traps, in the dipole's cell, with a search for lower electronic states, in our DFT code, 2 runs (560 atoms): 290 to 336 s each on 16 vCPUs (AMD EPYC).", "dielectric-dependent r²SCAN hybrid single point of the defect in the dipole's cell, with a search for lower electronic states, in our DFT code (560 atoms): 59 s on one H100.", "dielectric-dependent r²SCAN hybrid single point of the host alone in the dipole's cell, with a search for lower electronic states, in our DFT code (560 atoms): 39 s on one H200.", "r²SCAN relaxation of the host alone in the perfect supercell, with a search for lower electronic states, in our DFT code (576 atoms): 245 s on 16 vCPUs (AMD EPYC).", "r²SCAN relaxation of the defect in the perfect supercell, with a search for lower electronic states, in our DFT code, 3 runs (576 atoms): 22 to 30 s each on one H100.", "HSE06 single point of the defect in the perfect supercell, with a search for lower electronic states, in our DFT code (576 atoms): 34 s on one H100.", "HSE06 single point of the host alone in the perfect supercell, with a search for lower electronic states, in our DFT code (576 atoms): 29 s on one H200.", "dielectric-dependent r²SCAN hybrid single point of the defect in the perfect supercell, with a search for lower electronic states, in our DFT code (576 atoms): 43 s on one H100.", "dielectric-dependent r²SCAN hybrid single point of the host alone in the perfect supercell, with a search for lower electronic states, in our DFT code (576 atoms): 36 s on one H200."]}